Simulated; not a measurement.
{"formula": "BaTe3", "space_group": "P-42_1m", "property": "point defect", "of": {"defect": "As on Te's site", "site": ["Te", "2c", 0, 0.5, 0.1175]}, "method": {"name": "DD-RSH-CAM supercell at one k-point, with the atoms held where r²SCAN+rVV10 left them after a search in PBEsol, and corrected for its size", "program": "VASP 6.6.1, with our DFT code for the band gap and the permittivities, and pydefect 0.10.1 for the correction", "known_error": "Four deep acceptors' levels were 0.4 to 1.2 eV deeper than measured."}, "notes": ["Charges from +1 to −1 were calculated, in a supercell of 48 atoms whose images lie 11.3 Å apart. There, at one mean-value k-point, away from Γ, VASP relaxed eleven defect structures with PBEsol, and then, with r²SCAN+rVV10, the best at each charge that the defect held. A relaxation stops, often at its first step in the second functional, once it is predicted to gain under 4 meV more in the first or 8 meV in the second, and that gain is counted. One that runs out of steps may have up to 50 meV left. The size correction (after Kumagai and Oba) uses a static permittivity of 20 to 25 by axis. Of two sites it is on the one that is lowest at a charge of −1, by 0.43 eV in PBEsol. Its other charges were started only there, and on another site its levels may differ.", "Only the nearest neighbours are listed, so longer bonds may be left out.", "The remaining notes are on the crystal's structure and ground state.", "Without spin–orbit coupling, a narrow gap in r²SCAN+rVV10 of a compound of Sb, Te, Hg or Tl can be too wide as well as too narrow."], "caution": "Some of these results are doubtful; see the notes after them.", "values": {"host_band_gap_eV": 1.47, "stable_charges": null, "transition_levels": [{"charges": "+1/-1", "above_valence_band_eV": null, "below_conduction_band_eV": null}]}, "structure": {"cell": {"a": 7.967, "c": 4.415}, "sites": [["Ba", "2a", 0, 0, 0], ["Te", "2c", 0, 0.5, 0.1175], ["Te", "4e", 0.2001, 0.7001, 0.4961]], "relaxed_in": "r²SCAN+rVV10", "starting_structure": "a calculated one from the Materials Project"}, "ground_state": {"method": "r²SCAN+rVV10", "program": "our DFT code", "energy_above_hull_meV_per_atom": 0, "magnetic_order": "none"}, "notes_on_the_results": {"notes": ["VASP then ran DD-RSH-CAM on two of the defect's structures and on the perfect cell, with the atoms held. Those are the states that were stable in r²SCAN or might become so, and the hybrid hasn't tested any other charge. The valence-band top is the perfect cell's highest level, moved by r²SCAN's step from its k-point to the true top, and the gap of 1.5 eV is DD-RSH-CAM's by our DFT code. These values leave out spin–orbit coupling, which narrows the ground state's gap by 0.10 eV. DD-RSH-CAM's share of exact exchange falls from 100% at short range to 9% at long range, which is the inverse of the crystal's electronic permittivity, and is half way between at 0.4 Å.", "As the Fermi level rises through the gap, the defect's charge seems to go from +1 to −1. (+1/−1) isn't settled: at a charge of 0, the search for a trapped hole found only one that has at most a quarter of its orbital on any one atom, and whose depth this method can't give. Such a carrier can still be a small polaron that one atom shares with its neighbours. By r²SCAN or r²SCAN+rVV10, with the self-interaction taken out, most that we examined had over two thirds of their orbital on seven atoms. Whatever that state's energy, the charges +1 and −1 cross 0.56 eV above the valence-band top and 0.92 eV below the conduction-band bottom, so the acceptor level is at least that deep. The charge of +1 may not be stable at all, since the state at a charge of 0 may lie lower.", "Counting from the valence-band top, the study from r²SCAN+rVV10's energies, in HSE06's gap of 1.5 eV, has (+1/−1) unsettled at 0.58 eV.", "At a charge of −1, it has 3 Te at 2.63 to 2.95 Å, where Te had 2 Te at 2.81 Å, and lies 0.5 Å off the site. At a charge of +1, it has 3 Te at 2.60 to 2.69 Å, where Te had 2 Te at 2.81 Å, and lies 1.0 Å off the site."]}, "run_times": {"this_property": ["Our DFT code, r²SCAN DFPT permittivity and Born charges with their ground state (8 atoms, 80 k-points, further k-points of its own for the field's response): 21 s on 16 vCPUs (AMD EPYC).", "Our DFT code, RPA@r²SCAN dielectric matrix at one q-point with its ground state (8 atoms, 2 k-points, 1,169 empty bands, 150 eV screening cutoff): 23 s on 16 vCPUs (AMD EPYC).", "Our DFT code, DD-RSH-CAM single point (8 atoms, 54 k-points): 55 s on 16 vCPUs (AMD EPYC).", "Our DFT code, DD-RSH-CAM's screened stand-in single point with band energies (8 atoms, 54 k-points, bands at 6 k-points): 2.3 min on 16 vCPUs (AMD EPYC).", "Our DFT code, r²SCAN single point, 2 runs (8 atoms): 7 s (45 k-points) and 15 s (160 k-points) on 4 vCPUs (AMD EPYC).", "Our DFT code, r²SCAN single point with band energies, 5 runs (8 atoms): from 9 s (45 k-points, bands at 13 k-points) to 17 s (45 k-points, bands at 41 k-points) on 4 vCPUs, summing to 69 s.", "Our DFT code, HSE06 single point with band energies (8 atoms, 54 k-points, bands at 6 k-points): 2.2 min on 16 vCPUs (AMD EPYC).", "Our DFT code, r²SCAN DFPT Γ-point phonons, permittivity and Born charges with their ground state (8 atoms, 80 k-points, further k-points of its own for the field's response): 3.0 min on 4 vCPUs (Intel Xeon 6975P-C).", "pydefect, finite-size charge corrections, 26 runs: 3 to 5 s each on 4 vCPUs (AMD EPYC), summing to 94 s.", "Its runs, timed or not, include those on the perfect crystal, and the semilocal search for the defect's structures."]}}